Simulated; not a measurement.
{"film": "amorphous In–Zn oxide (In:Zn = 5:1)", "defect": "one added H", "method": "Plane-wave PAW DFT in VASP 6.6.1, with the potentials In_d, Ga_d_GW, Zn, O and H, at 450 eV, in a periodic amorphous cell of about 72 metal atoms, made self-consistent at the one k-point (¼, ¼, ¼). Each run begins with a rough one in PBEsol, which in a charged cell gives a BRMIX warning, as it starts from neutral atoms. Every run is a single point at a structure that r²SCAN relaxed in our DFT code, in a cell that a learned potential had quenched. A defect's structure is a minimum from a search about one site. It needn't be the lowest there, nor its charge the stable one. The cell has one defect for about 100 O, and a uniform background cancels any charge. Its O are matched to the perfect film's by the least movement, which also names any vacant site, and a distance from the defect is from the nearest of that site and its H. r²SCAN and LAK are meta-GGAs, and HSE06 is a screened hybrid. A quadrupole coupling, as NMR sees it, is C_Q = eQV_zz/h, where V_zz is the largest principal value in size of the electric field gradient at the nucleus, with the atoms at rest and no spin. η is that tensor's asymmetry, from 0 to 1, and near 1 the sign of C_Q means little. Q is 2.85783 for ²H, −25.58 for ¹⁷O, 772 for ¹¹⁵In, 107 for ⁷¹Ga and 122 for ⁶⁷Zn, in mb (Pyykkö, Mol. Phys. 116, 1328, 2018), the last good to 8%. The cores are frozen, so their polarisation is left out. The atoms described are any H, any hydroxyl's O, the nearest metal to any H on metal and, where electrons are trapped, the nearby metal or pair of metals whose spheres gain most s electrons in r²SCAN. Beside an H, those must also match the metals that hold the electrons in our DFT code. If that leaves no O or no metal, the most changed one is added, which is that within 4 Å whose 1s level the defect moves most, up or down. In, Ga and Zn count as bonded to O within 2.65, 2.35 and 2.5 Å, and to H within 2.45, 2.2 and 2.25, and H to O within 1.3.", "film's_making": "The film is modelled by 7 cubic, periodic and stoichiometric cells of 174 atoms, with no surface and no hydrogen of their own. A learned potential cooled each from a melt, at 30 K/ps from 1,900 to 700 K, at no pressure. Most compositions were cooled more slowly, but those like this one then tend to crystallise. 1 more of this film's cells was dropped for beginning to crystallise. r²SCAN relaxed the cells to zero pressure, though a cube keeps a shear stress of about 1 GPa, and aged them: it put a vacancy (neutral, and +2) or a proton at each O, or a hydride beside each metal atom, relaxed, undid that and relaxed again, and kept any form that was over 0.04 eV lower with no O–O or metal–metal bond. A wider search can still find lower ones. A sputtered or ALD film isn't made so, and its structure may differ.", "known_errors": "Against PySCF's r²SCAN with all electrons in 11 small molecules, the gradients at In, Ga and Zn were on average 10 to 12% too small with the usual potentials, and 2 to 4% with semicore ones, which free the next s and p shells. With either they were about 4% too small at O, and 3% too large at H. In four cells of amorphous InGaZnO₄, semicore potentials raised In's by 10%, Ga's by 9% and Zn's by 4%. No value here is corrected for that. In five defects' cells with the usual potentials, a cutoff of 600 eV or four k-points moved an element's in r²SCAN by under 1% on average. No larger cell was tried, and no second code has repeated a film.", "lab_check": "Against seven measured couplings of Zn, Ga and O in crystalline oxides and hydroxides, r²SCAN's median miss was 20%, which misses our bar of 15%, LAK's 20% and HSE06's 18%. r²SCAN's were 20 to 26% too small at three Ga, 43% at the one Zn, and up to 17% too large at three O. With semicore potentials, which we tried afterwards, its median miss was 18%. We found none at In or H, or in a film.", "series": "Quadrupole couplings: added H atoms in amorphous In–Zn oxide (In:Zn = 5:1)", "cell": {"name": "cell 3, site 164, from a later search", "atoms_with_no_defect": "In60 Zn12 O102", "side_Å": 13.24, "film's_density_g/cm³": 6.63}, "charge": "−1", "hydrogen_is": "H on metal", "atoms_within_4_Å_of_the_defect_or_described_below,_by_their_numbers_in_this_cell,_xyz_in_Å": "H 174: 0.00 0.00 0.00; In 45: -0.50 -1.66 -0.46; In 39: -1.70 1.45 -0.16; O 165: 0.24 1.92 -1.25; O 101: 1.77 -1.73 0.58; O 83: -2.38 -0.55 -0.91; O 99: -1.40 1.29 1.92; O 153: -0.76 -2.13 1.66; In 21: -0.26 -0.31 2.81; In 11: 2.70 0.06 1.24; O 131: 1.38 0.91 2.57; In 38: 2.15 1.38 -2.06; O 110: 0.81 -2.44 -2.14; Zn 62: 0.55 3.52 -0.06; O 126: 3.45 1.16 -0.37; O 130: -1.33 3.57 0.57; O 108: -2.53 2.19 -1.94; In 10: -0.93 1.94 -3.24; O 149: -1.40 -0.13 -3.65; O 112: -1.40 -3.51 -1.04; In 56: 1.17 -3.08 2.27", "about_this_form": ["This form is a minimum in r²SCAN, but not in HSE06. Relaxing it in HSE06 in our DFT code led to another structure, with a move of 0.6 Å. All values here, HSE06's included, are at r²SCAN's structure.", "This form came from a search for H on metal, which usually isn't the lowest at this charge: in r²SCAN a hydroxyl beside a metal–metal bond is often lower."], "nuclei": [{"nucleus": "²H of atom 174", "is": "an H on metal", "neighbours_(and_how_many_O_each_metal_has)": "In at 1.79 Å (5 O), In at 2.24 Å (6 O); nearest O at 2.31 and 2.54 Å", "C_Q_MHz": {"r²SCAN": 0.043, "LAK": 0.045, "HSE06": 0.044}, "η": {"r²SCAN": 0.43, "LAK": 0.43, "HSE06": 0.43}}, {"nucleus": "¹⁷O of atom 101", "is": "the most changed O within 4 Å", "neighbours_(and_how_many_O_each_metal_has)": "In at 2.09 Å (5 O), In at 2.12 Å (5 O), In at 2.24 Å (6 O), In at 2.50 Å (5 O)", "from_the_defect_Å": 2.54, "in_the_perfect_film": "In at 2.12 Å (5 O), In at 2.14 Å (5 O), In at 2.23 Å (5 O), In at 2.62 Å (6 O)", "moved_from_there_Å": 0.42, "in_the_perfect_film_in_r²SCAN": {"C_Q_MHz": 3.73, "η": 0.29}, "C_Q_MHz": {"r²SCAN": -3.42, "LAK": 3.19, "HSE06": -3.61}, "η": {"r²SCAN": 0.95, "LAK": 0.99, "HSE06": 0.94}}, {"nucleus": "¹¹⁵In of atom 45", "is": "the nearest metal to an H on metal", "neighbours": "O at 2.14, 2.19, 2.23, 2.27 and 2.50 Å; H at 1.79 Å; nearest metal In at 3.30 Å", "from_the_defect_Å": 1.79, "in_the_perfect_film": "O at 2.10, 2.14, 2.17, 2.20 and 2.23 Å; nearest metal In at 3.22 Å", "moved_from_there_Å": 0.11, "in_the_perfect_film_in_r²SCAN": {"C_Q_MHz": 139, "η": 0.34}, "C_Q_MHz": {"r²SCAN": -342, "LAK": -343, "HSE06": -363}, "η": {"r²SCAN": 0.07, "LAK": 0.08, "HSE06": 0.07}}], "other_atoms_within_4_Å": {"columns": "the atom (and its neighbours), its distance from the defect in Å, C_Q in MHz in the perfect film in r²SCAN, the same here in r²SCAN, LAK and HSE06, and η here in r²SCAN", "rows": ["In 39 (6 O and 1 H, was 6 O) 2.24 -269 -263 -260 -274 0.83", "O 165 (In3Zn) 2.31 -3.08 4.35 4.21 4.60 0.49", "O 83 (In4) 2.61 4.83 3.15 2.95 3.31 0.40", "O 99 (In4) 2.70 1.66 1.81 1.73 1.85 0.26", "O 153 (In4) 2.80 1.47 -1.92 -1.83 -2.00 0.35", "In 21 (5 O) 2.84 289 269 266 280 0.38", "In 11 (5 O) 2.97 -163 156 154 165 0.81", "O 131 (In3) 3.06 3.89 4.07 3.72 4.33 0.51", "In 38 (5 O) 3.28 161 212 209 223 0.35", "O 110 (In4) 3.34 3.58 3.49 3.28 3.63 0.61", "Zn 62 (4 O) 3.56 -14.0 -14.7 -14.9 -15.3 0.12", "O 126 (In4) 3.66 2.96 3.44 3.21 3.63 0.29", "O 130 (In3Zn) 3.85 1.88 1.68 1.57 1.75 0.62", "O 108 (In3) 3.87 5.42 5.52 5.04 5.85 0.43", "In 10 (6 O) 3.89 295 -214 -214 -224 0.93", "O 149 (In3) 3.91 5.13 4.87 4.49 5.15 0.42", "O 112 (In3) 3.92 2.58 2.84 2.57 3.00 0.79", "In 56 (6 O) 4.00 -339 -264 -263 -278 0.67"]}, "run_times": ["r²SCAN ground state, with core levels and field gradients, in VASP, 2 runs (174 to 175 atoms): 543 to 604 s each on 16 vCPUs (AMD EPYC, Intel Xeon).", "LAK ground state, with core levels and field gradients, in VASP (175 atoms): 684 s on 16 vCPUs (AMD EPYC).", "HSE06 ground state, with core levels and field gradients, in VASP (175 atoms): 2,772 s on 16 vCPUs (Intel Xeon)."]}